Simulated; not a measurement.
{"formula": "CsCuRhF6", "space_group": "Imma", "property": "effective masses", "method": {"name": "r²SCAN without spin–orbit coupling or phonons, as the bare bands' conductivity masses, averaged over each edge's carriers at 300 K", "program": "The DFT code and BoltzTraP2 26.3.1"}, "notes": ["A carrier's mass is the harmonic mean over directions.", "The distance to the next band is the least at one k-point, among the states within 0.1 eV of the edge.", "The moments are held in their order, which a real crystal may have lost at 300 K. Another order, even of nearly the same energy, can halve or double a heavy mass.", "Coordinates of k are in the reciprocal axes of the conventional cell.", "The remaining notes are on the crystal's structure and ground state.", "r²SCAN can choose the wrong magnetic order, or give one to a crystal that really has none."], "caution": "Some of these results are doubtful; see the notes after them.", "structure": {"cell": {"a": 7.144, "b": 7.371, "c": 10.738}, "sites": [["Cs", "4e", 0, 0.25, 0.609], ["Cu", "4c", 0.25, 0.25, 0.25], ["Rh", "4a", 0, 0, 0], ["F", "4e", 0, 0.25, 0.3053], ["F", "4e", 0, 0.25, 0.9276], ["F", "16j", 0.203, 0.0496, 0.1201]], "relaxed_in": "r²SCAN", "starting_structure": "a calculated one from the Materials Project"}, "values": {"electron_mass_mₑ": 10, "electron_masses_by_direction_mₑ": {"along c": 8.1, "along a": 10, "along b": 15}, "electron_density_of_states_mass_mₑ": 8.2, "effective_density_of_conduction_states_at_300_K_per_cm3": 5.9e+20, "conduction_bottom_at": "zone-boundary point k = (0.5, 0, 0.5)", "distance_to_the_next_conduction_band_of_its_spin_eV": 0.42, "hole_mass_mₑ": 5.5, "hole_masses_by_direction_mₑ": {"along c": 4.3, "along a": 6.2, "along b": 6.5}, "hole_density_of_states_mass_mₑ": 4.9, "effective_density_of_valence_states_at_300_K_per_cm3": 2.8e+20, "valence_top_at": "Γ", "distance_to_the_next_valence_band_of_its_spin_eV": 0.32}, "ground_state": {"method": "r²SCAN", "program": "dft", "energy_above_hull_meV_per_atom": 0, "magnetic_order": "antiferromagnetic"}, "notes_on_the_results": {"notes": ["The gap of these bands, 0.80 eV, is well under HSE06's, 3.26, but HSE06 can overstate the gaps of such compounds, so either may be the nearer.", "The remaining notes are on the crystal's structure and ground state.", "Without a U, the gap in r²SCAN of a compound with moments on an open d shell can be several times too narrow."], "on_the_method": {"known_error": "We have no test on magnets or on bands as narrow as its electrons' and holes', whose masses depend strongly on the functional, and whose real carriers often hop as small polarons."}}, "run_times": {"this_property": ["r²SCAN single point with band energies, 4 runs (18 atoms, 144 k-points, spin-polarised): from 16 s (bands at 58 k-points) to 59 s (bands at 320 k-points) on 16 vCPUs (AMD EPYC), summing to 2.7 min.", "BoltzTraP2, band interpolation and Boltzmann transport (18 atoms, 8 bands, 311 irreducible k-points): 5 s on 4 vCPUs (AMD EPYC).", "Together these used 44 vCPU-minutes."]}}